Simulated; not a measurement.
{"formula": "Na3Y3ZrS8", "space_group": "R-3m", "property": "Bader charges", "method": {"name": "r²SCAN, with Bader's analysis of the density", "program": "our DFT code", "known_error": "In our tests on over 100 crystals, our DFT code's and VASP's mean charges of an element differed by 0.01 e in the median, and by about 0.3 e at most, in perchlorates, where our DFT code's match a calculation with all the electrons."}, "notes": ["Sites are numbered by element in the order of the structure's list, and are given only where an element's atoms differ by 0.05 e or more.", "A Bader charge is not an oxidation state: in a salt it's usually smaller, and in an alloy it also counts how the atoms share the space.", "Our own script averages the atoms' charges, and gives any maximum of the density on a bond between two like atoms of a non-metal or metalloid to those atoms.", "The remaining notes are on the crystal's structure and ground state.", "The gap in r²SCAN is typically 20 to 30% too narrow, by our tests."], "structure": {"cell": {"a": 7.848, "c": 19.983}, "sites": [["Na", "9d", 0.5, 0, 0.5], ["Y", "9e", 0.5, 0, 0], ["Zr", "3a", 0, 0, 0], ["S", "6c", 0, 0, 0.2571], ["S", "18h", 0.1583, 0.8417, 0.0729]], "relaxed_in": "r²SCAN", "starting_structure": "a calculated one from the Alexandria database"}, "values": {"mean_charges_e": {"Na": 0.87, "Y": 2.03, "Zr": 2.24, "S": -1.37}, "charges_of_unlike_sites_e": {"S1": -1.44, "S2": -1.35}, "mean_basin_volumes_Å3": {"Na": 9.4, "Y": 14.3, "Zr": 12.5, "S": 33.6}}, "ground_state": {"method": "r²SCAN", "program": "our DFT code", "energy_above_hull_meV_per_atom": 0, "magnetic_order": "none"}, "run_times": {"this_property": ["Our DFT code, r²SCAN single point with Bader charges (15 atoms, 5×5×5 k-mesh): 21 s on 4 vCPUs (AMD EPYC)."]}}